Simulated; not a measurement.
{"formula": "Rb3LaTe2O9", "space_group": "P6_3/mmc", "property": "electric field gradients and quadrupole couplings", "method": {"name": "r²SCAN", "program": "dft", "known_error": "In our tests on 74 crystals, 83 quadrupole couplings of various elements lay typically 10% from the measured ones, and within 25% four times in five, though small ones can be far off."}, "notes": ["The gradients are for atoms at rest. Vzz is the tensor's principal value of largest size. A coupling is the size of eQVzz/h, for the isotope's tabulated quadrupole moment Q (Stone, IAEA, INDC(NDS)-0833, 2021). A site's number counts its element's sites in the structure's order.", "Spin–orbit coupling is left out, which can move the gradients at and beside Te. In our tests it moved some heavy elements' by next to nothing, and Bi's in Bi₂Se₃ by over half.", "The remaining notes are on the crystal's structure and ground state.", "The gap in r²SCAN is typically 20 to 30% too narrow, by our tests."], "values": {"sites": {"Rb1": {"Vzz_1e21_V_per_m2": 2.6, "asymmetry": 0.0, "isotope": "87Rb", "quadrupole_coupling_size_MHz": 8.39, "highest_NQR_line_MHz": 4.2}, "Rb2": {"Vzz_1e21_V_per_m2": 1.0, "asymmetry": 0.0, "isotope": "87Rb", "quadrupole_coupling_size_MHz": 3.24, "highest_NQR_line_MHz": 1.62}, "La": {"Vzz_1e21_V_per_m2": 3.7, "asymmetry": 0.0, "Vzz_axis": "along c", "isotope": "139La", "quadrupole_coupling_size_MHz": 18.4, "highest_NQR_line_MHz": 3.94}, "Te": {"Vzz_1e21_V_per_m2": 2.51, "asymmetry": 0.0}, "O1": {"Vzz_1e21_V_per_m2": -11.9, "asymmetry": 0.66, "isotope": "17O", "quadrupole_coupling_size_MHz": 7.36, "highest_NQR_line_MHz": 2.06}, "O2": {"Vzz_1e21_V_per_m2": 12.3, "asymmetry": 0.04, "isotope": "17O", "quadrupole_coupling_size_MHz": 7.6, "highest_NQR_line_MHz": 2.28}}}, "structure": {"cell": {"a": 6.199, "c": 14.914}, "sites": [["Rb", "2b", 0, 0, 0.25], ["Rb", "4f", "1/3", "2/3", 0.1062], ["La", "2a", 0, 0, 0], ["Te", "4f", "1/3", "2/3", 0.6547], ["O", "6h", 0.5318, 0.0636, 0.25], ["O", "12k", 0.1824, 0.3648, 0.5914]], "relaxed_in": "r²SCAN", "starting_structure": "a guess, made by putting other elements into another crystal's structure, and relaxing or resizing it with learned potentials"}, "ground_state": {"method": "r²SCAN", "program": "dft", "energy_above_hull_meV_per_atom": 0, "magnetic_order": "none"}, "run_times": {"this_property": ["r²SCAN single point with electric field gradients (30 atoms, 108 k-points): 38 s on 4 vCPUs (Intel Xeon)."]}}